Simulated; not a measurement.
{"property": "adsorption energy", "adsorbate": "SiMe2Cl2", "adsorbate_name": "dichlorodimethylsilane", "adsorbate_formula": "C2H6Cl2Si", "surface": "α-cristobalite SiO₂(101) with 4.9 single silanols per nm²", "series": ["Adsorption of the methylchlorosilanes on α-cristobalite SiO₂(101) with 4.9 single silanols per nm², changing the number of Cl", "Adsorption of SiMe2Cl2 on hydroxylated crystalline oxides, changing the oxide", "Adsorption of SiMe2Cl2 on hydroxylated SiO₂, changing its form and face", "Adsorption of SiMe2Cl2 on the metals, nitrides and oxides that meet in selective deposition, changing the surface"], "definition": "The energy of the slab with one adsorbate, less those of the relaxed clean slab and the free adsorbate, so that a negative one means binding. It has no zero-point, thermal or spin–orbit term.", "method": "Plane-wave PAW DFT, with a dipole correction and Gaussian smearing of 0.01 eV, extrapolated to none. r²SCAN+rVV10 relaxed the slabs at a cutoff of 570 eV with the Γ point. rev-vdW-DF2, RPBE-D3, HSE06-D3 and ωB97M-V are self-consistent single points on those structures, at 510 eV (570 for ωB97M-V). D3 is the dftd3 library's, with zero damping for RPBE and Becke–Johnson damping for HSE06. The free adsorbate is in a box, at Γ, relaxed from a conformer that the learned potential OrbMol chose. The DFT code's cutoffs are the middle of a smooth edge, and its single points have its search for lower electronic states. The slab's runs have no spin, and that with the adsorbate was tested for a magnetic state.", "slab": "The slab was cut from the bulk crystal, with two sheets of tetrahedra. Its lowest layers are held at the bulk's places, and their cut bonds are capped with H. Its top was annealed with the learned potential PET-MAD-S 1.6, and r²SCAN+rVV10 then chose among several forms. Its cell has 64 O, 32 Si and 16 H, and one adsorbate on one side, which is 0.61 per nm².", "search": "The learned potential PET-MAD with D3 and another learned potential proposed poses from 240 starts and 48 further moves. DFT took a few steps in 10 trials, and went on to relax 4. The search was for the whole molecule, and didn't look for its reactions, whose products may lie much lower. Starts were put in contact, so a barrier may lie between the gas and a structure here.", "known_errors": "Against 14 measured energies of small molecules on hydroxylated silica, r²SCAN+rVV10 failed our check. It missed them by 0.51 eV on average (95% of their mean), mostly binding too strongly, and changes between like cases by 0.30 eV (326%). The other methods' errors in the energies were 83% in rev-vdW-DF2, 78% in RPBE-D3, 101% in HSE06-D3 and 93% in ωB97M-V. All but one of those cases set a powder against the best site of a small patch of glass, which has deep hollows and strained Si. They leave out additions across a Si–O bond, by a rule made after the first results. On quartz, the one crystal, r²SCAN+rVV10's error was 5%. None of those adsorbates had Cl or Si. In 76 adsorptions of molecules on silicon and, less often, its oxide and nitride, mostly weak ones, the mean differences from our values corrected to CCSD(T) were 8% (0.05 eV) for r²SCAN+rVV10, 10% for rev-vdW-DF2, 12% for ωB97M-V, 15% for RPBE-D3 and 17% for HSE06-D3. In 70 random cases, two searches that were at least as thorough as this one differed by over 0.05 eV in five (by up to 1.2 eV, or about 50%), and in a sixth only one of them found a minimum with the molecule whole. So a lower structure is missed in a few per cent or more. In 25 cases, 1.3 to 2 times the area moved the energy by 0.02 eV on average (1%), and 0.19 at most. In 27 cases on nine crystalline faces, a slab half as thick again moved it by 0.01 eV on average (1%) and 0.08 at most, but on rutile TiO₂(110) the thickness moved it by up to 0.3 eV (12%).", "adsorption_energy_eV": {"r²SCAN+rVV10": -0.53, "rev-vdW-DF2": -0.48, "RPBE-D3": -0.47, "HSE06-D3": -0.64, "ωB97M-V": -0.55}, "agreement": "The 5 functionals agree on the sign. They span 0.17 eV, or 32% of r²SCAN+rVV10's value.", "log10_of_the_desorption_rate_per_s": {"about": "Only an estimate, which takes the binding energy for the barrier. Its prefactor of 1e16 per second is assumed, and could be off by two or three powers of ten. Each 0.1 eV of error in the energy is about another, and r²SCAN+rVV10 mostly binds too strongly, so the true rate is probably higher, and may lie outside the range. A reaction may come first.", "150 °C": {"r²SCAN+rVV10": 10, "range_over_the_functionals": [8, 10]}, "300 °C": {"r²SCAN+rVV10": 11, "range_over_the_functionals": [10, 12]}}, "in_r²SCAN+rVV10": {"geometry": {"about": "A bond here is a distance within 0.4 Å of the sum of two covalent radii, or 0.3 Å with H.", "binding": "No atom of it is within bonding distance of the surface. It accepts 2 hydrogen bonds.", "hydrogen_bonds_ang": [{"surface O–H···Cl": 2.31}, {"surface O–H···Cl": 2.44}], "height_of_its_lowest_C_over_the_outermost_O_ang": 1.42, "its_most_changed_bonds_free_and_adsorbed_ang": {"Si–Cl": [[2.059, 2.106], [2.058, 2.053]]}, "largest_move_in_the_slab_but_for_H_ang": {"O": 0.34}, "shortest_distance_to_its_periodic_images_ang": 8.89}, "parts_of_the_energy_eV": {"straining_the_slab": 0.15, "straining_the_adsorbate": 0.03, "joining_the_two_in_those_shapes": -0.71}, "rVV10's_term_within_the_whole_eV": -0.28, "bader_charges_e": {"net_on_the_adsorbate's_atoms": 0.04, "at_its_closest_bonds_before_and_after": {"surface H (which had bonds to 1 O)": [0.62, 0.62], "adsorbate Cl (which had bonds to 1 Si)": [-0.79, -0.78]}}, "dipole_of_the_free_adsorbate_debye": 2.35, "shift_of_the_vacuum_level_on_adsorption_eV": -0.02, "structure": {"about": "In Å, from the slab's nearest atom, with z along the outward normal.", "cell_ang": [[12.857, 0.0, 0.0], [-2.052, 12.692, 0.0], [0.0, 0.0, 29.0]], "adsorbate": ["Si -0.18 -3.00 1.83", "C -1.82 -2.52 1.14", "H -1.76 -2.34 0.06", "H -2.55 -3.32 1.31", "H -2.19 -1.61 1.62", "C 0.59 -4.57 1.25", "H -0.07 -5.40 1.47", "H 1.54 -4.73 1.75", "H 0.76 -4.55 0.17", "Cl -0.31 -3.05 3.88", "Cl 1.16 -1.44 1.39"], "nearest_atoms_of_the_slab": ["H 0.00 0.00 0.00", "H 2.81 -2.28 -0.20", "O -0.90 -3.99 -1.69", "O 1.60 -3.82 -2.44", "O -2.43 -5.70 -0.32", "H -2.27 -6.65 -0.27", "O 0.25 -1.63 -2.17", "O -2.10 -0.65 -2.51", "O 3.39 -2.94 -0.59", "Si 0.13 -3.18 -2.64", "O -0.47 0.48 -0.70", "Si -2.17 -4.99 -1.76", "Si -0.58 -0.25 -2.15", "O -3.49 -4.12 -2.11", "O 3.08 0.77 -0.26", "Si 3.14 -3.44 -2.12", "H 3.86 0.67 0.29", "O 0.25 -7.27 -2.13", "O -4.59 -0.75 -1.66", "O 2.83 -7.14 -1.67", "H -5.05 -5.71 -0.31", "O -6.00 -2.38 -0.23"]}}, "orbital_levels_from_the_vacuum_eV": {"about": "A thin slab's edges differ from a thick crystal's, and may be those of either face. An empty level within 1.2 eV of the vacuum is left out.", "r²SCAN+rVV10": {"clean_slab_over_the_whole_zone": {"highest_filled": -8.31, "lowest_empty": -1.59}, "free_adsorbate": {"highest_filled": -7.6}, "with_the_adsorbate_on_the_mesh": {"highest_filled": -7.99, "lowest_empty": -1.56, "shares_of_those_on_the_adsorbate": [0.98, 0.08]}}, "HSE06": {"clean_slab_over_the_whole_zone": {"highest_filled": -9.17, "lowest_empty": -1.4}, "free_adsorbate": {"highest_filled": -8.25}, "with_the_adsorbate_on_the_mesh": {"highest_filled": -8.61, "lowest_empty": -1.4, "shares_of_those_on_the_adsorbate": [0.98, 0.14]}}}, "runs_below": "They are those on the slab with its adsorbate, and any that ran out of memory. The references' had like inputs, and are left out with their warnings. The first steps were stopped after six on purpose, which the DFT code can call a failure.", "run_times": ["relaxations with a learned potential, and not DFT (123 atoms): 41 s on one shared H100.", "search for poses with the learned potential PET-MAD-S 1.6.0 and D3 (123 atoms): 1,195 s on 16 vCPUs (AMD EPYC).", "r²SCAN+rVV10 first steps from several poses in the DFT code, 3 runs (123 atoms): 170 to 401 s each on 8 vCPUs (AMD EPYC).", "r²SCAN+rVV10 relaxation, 4 runs (123 atoms): 50 to 298 s each on 8 vCPUs (AMD EPYC).", "r²SCAN+rVV10 single point, 2 runs (123 atoms): 141 to 183 s each on 8 vCPUs (AMD EPYC, Intel Xeon).", "rev-vdW-DF2 and RPBE single points (123 atoms): 64 s on 8 vCPUs (AMD EPYC).", "HSE06 single point (123 atoms): 22 s on one H200.", "ωB97M-V single point (123 atoms): 27 s on one H200."]}